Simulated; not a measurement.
{"material": "amorphous Al₇₈Ti₂₂ oxide", "family": "silicate glasses and oxynitrides", "design": {"base": "Al", "second": "Ti", "second_percent": 22, "third": null, "third_percent": 0, "fourth": null, "fourth_percent": 0, "nitrogen": 0}, "nominal_atomic_percent": {"Al": 29.89, "O": 61.69, "Ti": 8.43}, "method": "The learned potential PET-MAD-S 1.6 cooled 6 melts of about 100 atoms (starting temperature 2800 to 3800 K) at 62 to 84 K/ps, with its pressure corrected to DFT's, to 45% of their starting temperature, and then to 300 K in a few ps. r²SCAN+rVV10 then relaxed each glass's atoms and volume at 0 K. Springs kept the hot anions from pairing. So fast a quench leaves more disorder than a real glass has, and the composition may really crystallise or unmix. VASP then calculated the cells in r²SCAN+rVV10 at one k-point, without spin. A learned potential proposes how the ions follow a strain or a field, and directions in which it slides are pinned. That can leave one cell's modulus a fifth too high. The moduli are Voigt's averages, an upper bound. Neighbours are counted within 1.32 times the cation's usual distance to its three nearest anions, and their means are over the cations. The mean bond length averages each kind of bond's median. The formation energy is from the elements' crystals and molecules, with no correction. The electrons' responses are plain r²SCAN's. The spectrum is of independent electrons on a finer mesh, with the empty bands raised by HSE06's shift. Tauc's line is fitted where α is 30,000 to 200,000 per cm, and no gap is given where it ends well below the cells' lowest transitions. The index is at 633 nm, from ε∞ in a finite field, with that spectrum's dispersion.", "check_against_measurements": {"summary": "Against measurements on dense films and bulk glasses of oxides and oxynitrides, this method's mean error, and its root-mean-square error in a change, were: density 1% low and 5% (45 cases); Young's modulus 18% low and 21% (29 cases); index 1% high and 3% (34 cases); dielectric constant κ 3% low and 37% (76 cases); Tauc gap 13% low and 23% (31 cases, and 1 with no value). Over amorphous materials of all sorts, they were 1% high and 2% for 50 bond lengths, and 1% high and 13% for 53 coordination numbers. No formation energy or thermal conductivity was compared.", "properties": {"density": {"bar": "met", "least_change_taken_as_resolved": "12%"}, "Young's modulus": {"bar": "missed, with an error in a change of 21% (23% among films), against a bar of 11% and 64% for predicting no change", "least_change_taken_as_resolved": "26%"}, "refractive index": {"bar": "missed, with an error in a change of 4.1% among films, against a bar of 3.5% and 19% for predicting no change", "least_change_taken_as_resolved": "7%"}, "dielectric constant κ": {"bar": "missed, with an error in a change of 37% (45% among films), against a bar of 15% and 90% for predicting no change", "least_change_taken_as_resolved": "57%"}, "Tauc gap": {"bar": "missed, with an error in a change of 23%, against a bar of 9% and 39% for predicting no change", "least_change_taken_as_resolved": "26%"}, "mean bond length": {"bar": "missed, with an error in a change of 2.7% among films, against a bar of 2% and 22% for predicting no change", "least_change_taken_as_resolved": "4%"}, "mean coordination number": {"bar": "missed, with an error in a change of 13% (15% among films), against a bar of 10% and 69% for predicting no change", "least_change_taken_as_resolved": "17%"}}}, "density_g_per_cm3": {"mean": 3.347, "standard_error": 0.027, "cells": 6}, "youngs_modulus_gpa": {"mean": 145.814, "standard_error": 6.728, "cells": 6}, "refractive_index": {"mean": 1.852, "standard_error": 0.008, "cells": 4}, "static_dielectric_constant": {"mean": 11.802, "standard_error": 0.327, "cells": 4}, "tauc_gap_ev": {"mean": 4.449, "standard_error": 0.076, "cells": 4}, "mean_coordination": {"mean": 4.848, "standard_error": 0.046, "cells": 6}, "mean_bond_length_angstrom": {"mean": 1.844, "standard_error": 0.002, "cells": 6}, "formation_energy_ev_per_atom": {"mean": -3.229, "standard_error": 0.009, "cells": 6}, "neighbours": {"Al": {"O": {"number": 4.694, "median_distance_angstrom": 1.816}}, "O": {"Al": {"number": 2.272, "median_distance_angstrom": 1.816}, "Ti": {"number": 0.739, "median_distance_angstrom": 1.933}}, "Ti": {"O": {"number": 5.392, "median_distance_angstrom": 1.933}}}, "spectrum": {"note": "Near and below the gap it includes the defect states that so fast a quench leaves.", "photon_energy_ev": [3.4, 3.9, 4.4, 4.9, 5.4, 5.9, 6.4, 6.9, 7.4], "epsilon_2": [0.0, 0.0, 0.043, 0.246, 0.933, 1.718, 2.152, 2.153, 2.322]}, "notes_on_the_results": {"remarks": ["HSE06's highest filled and lowest empty levels at Γ, which may be a defect's, lie 4.33, 4.10, 4.55, 4.16 eV apart in the cells. It puts the six levels on each side of the gap 1.31 eV further apart, on average, than r²SCAN does.", "Tauc's line is fitted to the cells' mean r²SCAN spectrum of independent electrons, raised by that much, where α is 30,000 to 200,000 cm⁻¹. α first reaches 10,000 cm⁻¹ at 4.65 eV and 100,000 cm⁻¹ at 5.35 eV.", "The cells' own indices are 1.855, 1.858, 1.829, 1.864, and those cells' mean density is 3.377 g/cm³."]}, "run_times": ["melt and quench on the learned potential PET-MAD-S 1.6 (with VASP's single points, to correct its pressure), 6 runs (99 to 102 atoms): 5,921 to 6,767 s each on 4 vCPUs (AMD EPYC).", "r²SCAN+rVV10 relaxation in VASP, 6 runs (99 to 102 atoms): 310 to 759 s each on 16 vCPUs (AMD EPYC).", "r²SCAN response to a field in VASP, 4 runs (99 to 102 atoms): 736 to 1,443 s each on 16 vCPUs (AMD EPYC).", "r²SCAN+rVV10 force constants in VASP, 4 runs (99 to 102 atoms): 638 to 797 s each on 16 vCPUs (AMD EPYC).", "r²SCAN+rVV10 elastic constants in VASP, 6 runs (99 to 102 atoms): 648 to 1,417 s each on 16 vCPUs (AMD EPYC, Intel Xeon).", "HSE06 levels in VASP, 4 runs (99 to 102 atoms): 132 to 257 s each on 16 vCPUs (AMD EPYC).", "r²SCAN optical spectrum in VASP, 4 runs (99 to 102 atoms): 263 to 619 s each on 16 vCPUs (AMD EPYC)."]}